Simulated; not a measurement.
{"formula": "NaZnPO4", "space_group": "P2_1/c", "property": "point defect", "of": {"defect": "Na on Zn's site"}, "method": {"name": "HSE06 supercell at one k-point, with the atoms held where r²SCAN left them after a search in PBEsol, and corrected for its size", "program": "VASP 6.6.1, with our DFT code for the band gap and the permittivities, and pydefect 0.10.1 for the correction", "known_error": "This sort of defect wasn't checked systematically, but donors' levels deeper than 0.1 eV were 0.3 eV from measured ones on average, and anion vacancies' 0.5 eV; it binds localised holes less deeply than our study in r²SCAN, by up to 2 eV in the widest gaps."}, "notes": ["Charges from +3 to −1 were calculated, in a supercell of 112 atoms whose images lie 12.4 Å apart. There, at one mean-value k-point, away from Γ, VASP relaxed 15 defect structures with PBEsol, and then, with r²SCAN, the best at each charge that the defect held. A relaxation stops, often at its first step in the second functional, once it is predicted to gain under 4 meV more in the first or 8 meV in the second, and that gain is counted. One that runs out of steps may have up to 50 meV left. The size correction (after Kumagai and Oba) uses a static permittivity of 4.7 to 5.8 by axis.", "Only the nearest neighbours are listed, so longer bonds may be left out.", "The remaining notes are on the crystal's structure and ground state.", "The gap in r²SCAN is typically 20 to 30% too narrow, by our tests."], "caution": "Some of these results are doubtful; see the notes after them.", "structure": {"cell": {"a": 5.201, "b": 9.957, "c": 8.991, "beta": 124.95}, "sites": [["Na", "4e", 0.2007, 0.1164, 0.4841], ["Zn", "4e", 0.3019, 0.6699, 0.5068], ["P", "4e", 0.4202, 0.0983, 0.2195], ["O", "4e", 0.1126, 0.1265, 0.202], ["O", "4e", 0.3055, 0.6441, 0.087], ["O", "4e", 0.4164, 0.1745, 0.0701], ["O", "4e", 0.4724, 0.553, 0.714]], "relaxed_in": "r²SCAN", "starting_structure": "a calculated one from the Materials Project"}, "values": {"host_band_gap_eV": 5.87, "stable_charges": [0, -1], "further_charges_may_be_stable": true, "transition_levels": [{"charges": "0/-1", "above_valence_band_eV": 0.77, "below_conduction_band_eV": 5.1}]}, "ground_state": {"method": "r²SCAN", "program": "our DFT code", "energy_above_hull_meV_per_atom": 0, "magnetic_order": "none"}, "notes_on_the_results": {"notes": ["VASP then ran HSE06 on two of the defect's structures and on the perfect cell, with the atoms held. Those are the states that were stable in r²SCAN or might become so, and the hybrid hasn't tested any other charge. The valence-band top is the perfect cell's highest level, moved by r²SCAN's step from its k-point to the true top, and the gap of 5.9 eV is HSE06's by our DFT code.", "As the Fermi level rises through the gap, the defect's charge goes from 0 to −1. (0/−1) lies 0.77 eV above the valence-band top and 5.10 eV below the conduction-band bottom. No positive state was found to be stable in the gap (but no starting structure put a second hole into the first one's distortion).", "Counting from the valence-band top, the study from r²SCAN's energies, in the same gap, has (0/−1) at 1.93 eV. That study's energy at a charge of 0 isn't plain r²SCAN's, whose self-interaction tends to spread a carrier. The trapped hole's energy is taken from its orbital, as calculated in the same structure without that carrier.", "At a charge of −1, it has 4 O at 2.14 to 2.24 Å, where Zn had 4 O at 1.93 to 1.98 Å. At a charge of 0, with one unpaired electron and 87% of the atoms' spin on two O, it has 4 O at 2.13 to 2.26 Å, where Zn had 4 O at 1.93 to 1.98 Å.", "With self-interaction taken out, the study in r²SCAN traps a hole 1.93 eV from the valence-band top, at a charge of 0. Methods can differ by half an eV or more on such a carrier, even on one structure.", "HSE06 often makes so wide a gap too narrow, by a few tenths of an eV or, in the widest, by over 2 eV, so levels may lie further from one edge or both than is given, and one just inside the true gap may be missed.", "Another form of this crystal is 1 meV per atom lower, so this one may be unstable to a distortion that this supercell can't hold."]}, "run_times": {"this_property": ["Our DFT code, r²SCAN single point (28 atoms, 24 k-points): 13 s on 4 vCPUs (AMD EPYC).", "Our DFT code, HSE06 single point with band energies (28 atoms, 12 k-points, bands at 2 k-points): 97 s on 16 vCPUs (AMD EPYC).", "Our DFT code, r²SCAN single point with band energies (28 atoms, 72 k-points, bands at 4 k-points): 10 s on 16 vCPUs (AMD EPYC).", "Our DFT code, r²SCAN DFPT Γ-point phonons, permittivity and Born charges with their ground state (28 atoms, 24 k-points, further k-points of its own for the field's response): 45 s on 16 vCPUs (AMD EPYC).", "pydefect, finite-size charge corrections, 24 runs: 2 to 3 s each on 4 vCPUs (AMD EPYC), summing to 56 s.", "Its runs, timed or not, include those on the perfect crystal, and the semilocal search for the defect's structures."]}}